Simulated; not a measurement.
{"material": "amorphous Zr₈₅Ta₉Si₆ oxide", "nominal_atomic_percent": {"O": 67.16, "Si": 1.97, "Ta": 2.96, "Zr": 27.91}, "how_its_cells_were_made": "The learned potential PET-MAD-S 1.6 cooled 6 melts of about 99 atoms (starting temperature 3800 to 4300 K) at 83 to 95 K/ps, with its pressure corrected to DFT's, to 45% of their starting temperature, and then to 300 K in a few ps. VASP, in r²SCAN+rVV10 without spin, then relaxed each glass's atoms and volume at 0 K. Springs kept the hot anions from pairing. So fast a quench leaves more disorder than a real glass has, and the composition may really crystallise or unmix.", "cell": "Number 3 of 6. One cell's values scatter about the glass's.", "atoms_in_the_cell": {"O": 65, "Si": 2, "Ta": 2, "Zr": 28}, "structure": {"method": "A learned potential's quench, last relaxed in r²SCAN+rVV10 by our DFT code.", "cubic_cell_side_angstrom": 10.531, "positions_angstrom": {"O": [[4.0, 0.04, 8.35], [8.96, 2.11, 3.65], [1.1, 0.22, 7.9], [0.13, 6.1, 6.07], [1.11, 7.46, 3.26], [1.32, 3.94, 6.7], [6.21, 7.81, 4.48], [5.68, 1.37, 10.04], [9.64, 3.91, 5.39], [4.83, 5.44, 5.68], [7.37, 0.11, 3.03], [2.38, 2.38, 3.54], [7.35, 2.21, 5.62], [0.61, 1.67, 5.22], [5.3, 9.25, 2.27], [0.9, 7.92, 8.29], [2.3, 1.34, 0.55], [4.09, 4.62, 2.36], [3.95, 8.43, 6.29], [7.3, 5.19, 5.14], [7.63, 0.89, 8.51], [2.53, 6.26, 6.8], [4.98, 1.6, 2.49], [3.11, 1.66, 6.58], [9.05, 7.79, 5.07], [8.35, 10.2, 0.45], [5.71, 6.46, 1.64], [1.06, 8.85, 5.95], [8.23, 6.94, 0.21], [8.96, 8.67, 8.95], [8.83, 6.35, 7.65], [9.9, 2.1, 7.42], [0.87, 10.42, 2.25], [0.4, 9.92, 10.39], [3.98, 3.3, 0.01], [2.89, 9.31, 0.82], [1.62, 4.19, 1.55], [3.08, 6.52, 0.68], [6.65, 4.37, 0.01], [2.8, 10.1, 4.18], [3.58, 5.32, 8.93], [5.44, 6.87, 9.74], [5.88, 9.34, 10.26], [7.88, 6.65, 3.01], [9.71, 4.81, 2.84], [5.31, 0.11, 4.94], [3.84, 7.05, 3.45], [6.36, 8.41, 7.71], [9.34, 8.69, 2.16], [6.25, 5.62, 7.76], [7.57, 1.95, 1.37], [9.63, 1.87, 9.93], [0.01, 2.27, 1.81], [5.18, 3.0, 4.75], [7.97, 3.72, 8.03], [9.55, 10.21, 4.14], [0.5, 4.89, 9.07], [9.21, 10.07, 6.8], [3.33, 7.94, 8.85], [9.14, 4.11, 0.21], [1.82, 2.6, 8.88], [6.8, 4.19, 2.81], [0.5, 7.14, 0.37], [1.72, 4.93, 4.34], [5.22, 2.86, 7.84]], "Si": [[1.7, 10.38, 0.84], [1.59, 5.35, 5.91]], "Ta": [[9.62, 8.31, 0.33], [1.31, 2.0, 7.08]], "Zr": [[9.09, 5.73, 4.53], [4.49, 6.62, 7.45], [9.3, 0.64, 2.1], [7.9, 8.65, 3.68], [0.48, 3.29, 0.03], [3.87, 2.06, 8.96], [6.24, 3.95, 6.47], [7.63, 2.68, 9.82], [3.38, 2.77, 1.86], [0.36, 3.19, 3.59], [6.8, 2.31, 3.55], [2.46, 9.16, 7.51], [9.57, 0.22, 8.79], [9.9, 8.08, 6.96], [4.77, 5.16, 0.2], [9.12, 1.27, 5.61], [4.48, 8.89, 4.36], [1.89, 6.46, 9.37], [5.98, 10.23, 8.47], [2.31, 6.02, 2.58], [9.73, 4.48, 7.45], [0.9, 9.26, 3.98], [7.99, 5.21, 1.46], [4.56, 8.11, 0.75], [5.69, 5.84, 3.75], [7.28, 7.02, 8.84], [6.28, 0.25, 1.19], [3.86, 1.44, 4.71]]}}, "density": {"method": "The volume that VASP's r²SCAN+rVV10 gave after the learned potential's quench.", "known_error": "It was 4% from the measured density (root mean square) in 45 oxide glasses and dense films.", "g_per_cm3": 5.7}, "thermal_conductivity": {"method": "Calculated by the harmonic theory of Allen and Feldman, in r²SCAN+rVV10 without spin, by our plane-wave PAW DFT code. That relaxed the cell's atoms again at its volume, to 0.003 eV/Å, and found its force constants by perturbation theory, at 500 eV and Γ. They were interpolated to 4×4×4 wavevectors, with the long-ranged forces of the Born charges. A mode's diffusivity sums its couplings to the others by the heat flux, and we gave that sum's delta function a Gaussian's standard deviation of 1.2 meV, which is four spacings of the lower half of the modes. The modes have Bose–Einstein statistics, and the structure is frozen at every temperature. Anharmonicity, the long free paths of sound waves, any electrons' heat and a film's interfaces are left out.", "known_error": "It usually reads low, and it failed its check on films. For about 55 bulk oxide glasses at room temperature, it gave a median 0.8 of the measured value, and 0.65 to 1.1 for eight in ten. About a quarter of those were measured as diffusivities, which we multiplied by our own heat capacities. For 19 oxide and nitride films the median was 0.8 too, but that range was 0.5 to 1.6, and it predicted the changes between one laboratory's films no better than assuming none. In–Zn and In–Ga–Zn oxides read 0.45 to 0.75, and no oxide of Hf or Zr could be checked. Other temperatures are nearly unchecked, and the cold values can be much lower still, as Si₃N₄'s was at 100 K.", "at_300_k_w_per_m_k": 1.06, "along_x_y_and_z_at_300_k_w_per_m_k": [1.08, 1.09, 1.02], "by_temperature_w_per_m_k": {"100 K": 0.502, "150 K": 0.724, "200 K": 0.88, "250 K": 0.989, "300 K": 1.06, "400 K": 1.16, "500 K": 1.21, "600 K": 1.24}}, "dielectric_response": {"method": "Perturbation theory in r²SCAN+rVV10 by our DFT code, on a shifted 2×2×2 mesh, with the ions' part from the harmonic modes at Γ. One soft mode can dominate that part in a cell.", "known_error": "These weren't themselves checked against measurements. In 356 oxide cells both constants were a median 2% above those of a method in VASP, whose static constant erred by about 25% against measured oxides. That one was 1.6 to 1.8 times too high for five of nine films with much La or Zr, and only 0.4 to 0.6 of the four highest measured constants, those of Nb₂O₅, SrTa₂O₆, LaLuO₃ and a bismuth borate.", "electronic_dielectric_constant": 4.74, "static_dielectric_constant": 25.1, "mean_born_charges_e": {"O": -2.56, "Si": 3.77, "Ta": 6.11, "Zr": 5.24}}, "run_times": ["r²SCAN+rVV10 relaxation, perturbation theory with a field and Allen–Feldman sums in our DFT code (97 atoms): 432 s on 16 vCPUs (AMD EPYC)."]}